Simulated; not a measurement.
{"material": "amorphous Si₀.₈Zr₀.₂O₂ on Si", "family": "amorphous insulators on silicon, germanium and other cubic channels", "design": {"channel": "Si", "host": "Si", "guest": "Zr", "share": 0.2, "nitrogen": 0}, "what": "one periodic stack of amorphous Si₀.₈Zr₀.₂O₂ and Si(001), with two interfaces", "formula": "Zr8O96Si120", "method": "A stack is periodic, with two abrupt interfaces on Si(001), and has no native oxide, interlayer, hydrogen or fixed charge. The insulator has just enough extra anions to take the electrons of the faces' cut bonds. The insulator was melted and quenched between the faces by the learned potential PET-MAD, with every mass set to 25 u, under restraints that keep the channel whole, its back bonds free of anions, the anions apart and the film unpolarised. Then r²SCAN relaxed it for up to about eight steps at one k-point, with the channel's inner planes held, and lined up the two sides by the potentials at their atoms. The insulator's edges are medians over 6 cells of the glass alone, which PET-MAD quenched and r²SCAN relaxed. They are from PBE0 with 1/ε∞ of exact exchange, in one snapshot of PET-MAD's zero-point and 300 K vibrations. The channel's edges are HSE06's at r²SCAN's lattice, with the valence edge raised as spin–orbit coupling raises r²SCAN's. The code is our DFT code, but for the channel's lattice and spin–orbit shift and the glass's ε∞, which are VASP's.", "check_against_measurements": {"summary": "This method failed its check, against internal photoemission from one group on 12 channels and photoemission from seven groups on silicon. Between channels, a change in the insulator's conduction edge over the channel's valence edge was 0.68 eV off (root mean square), where 0.5 was allowed and predicting no change gives 0.70. A change of insulator was 0.69 eV off for electrons, against 0.64, and 0.87 for holes, against 0.92. Without silica, both were about twice as far off as predicting no change. Against internal photoemission, the conduction edges of insulators other than silica lay 0.5 eV too low on silicon, on average, and 0.5 eV too high on germanium. Barriers for holes were 0.7 eV too high on average, and Al₂O₃'s and HfO₂'s on silicon 0.9 to 2.3 eV too high. Nine of the alloy channels weren't compared, SiGe among them. The channel's gap, which the barrier for electrons subtracts, is unchecked, as are the density, the permittivity and the bonds.", "properties": {}}, "caveats": ["The potential feels no long-range field, and it sets where the ions near the interface end up, and so the interface's dipole. Melting eight pairs again in r²SCAN moved their mean barriers by up to 0.7 eV, and the standard errors leave that out.", "A stack has a gap if r²SCAN gives it over 0.3 eV at its one k-point. The others are averaged in, and the mean is unsound if they are the majority.", "By our own rule, a cell is partly crystallised if its cations' strongest Bragg peak is over half a perfect crystal's. Glassy ones have 0.15 to 0.4 of it, and some lie between.", "The hybrid's gaps of these glasses can miss those of real films by about 2 eV either way. Silica's is 9.9 eV against a measured 8.9 (Afanas'ev and Stesmans, 2000)."], "against_photoemission": "This very pair wasn't compared. In the check's SiO₂ on Si, the insulator's conduction edge over the channel's valence edge is 0.11 eV below the median of 3 series of measurements (whose values span 0.2 eV), and the barrier for holes is 1.13 eV above the median of 5 series of measurements (whose values span 0.5 eV). This design may miss by another amount.", "this_stack": {"electron_barrier_ev": 3.703, "hole_barrier_ev": 4.16, "r2scan_gap_at_one_k_point_ev": 1.177}, "mean_of_all_stacks": {"electron_barrier_ev": 2.382, "hole_barrier_ev": 5.482, "percent_with_a_gap": 80.0}, "partly_crystallised": false, "strongest_bragg_peak_of_the_cations": 0.228, "mean_atom_of_the_channel_faces": {"bonds_to_insulator_anions": 2.0, "bonds_to_insulator_cations": 0.0, "bonds_along_the_face": 0.0, "share_with_under_four_bonds": 0.0}, "largest_force_left_ev_angstrom": 0.07, "quench_ps": 13.8, "structure_from_learned_potential": {"lattice_angstrom": [[10.88, 0.0, 0.0], [0.0, 10.88, 0.0], [0.0, 0.0, 33.31]], "sites_fractional": [["Si", 0.0417, 0.9961, 0.4175], ["Si", 0.2359, 0.2244, 0.4118], ["Si", 0.0185, 0.5276, 0.4054], ["Si", 0.2366, 0.7228, 0.4066], ["Si", 0.5238, 0.0143, 0.4056], ["Si", 0.7194, 0.2293, 0.4135], ["Si", 0.5129, 0.5153, 0.4046], ["Si", 0.7287, 0.7093, 0.4058], ["Si", 0.1245, 0.3688, 0.3717], ["Si", 0.3761, 0.1232, 0.368], ["Si", 0.1312, 0.8707, 0.368], ["Si", 0.3768, 0.6238, 0.3646], ["Si", 0.6255, 0.3691, 0.3678], ["Si", 0.8802, 0.1166, 0.378], ["Si", 0.6327, 0.8695, 0.3683], ["Si", 0.8755, 0.6212, 0.3626], ["Si", 0.9962, 0.2446, 0.3308], ["Si", 0.2509, 0.9995, 0.3269], ["Si", 0.0, 0.7542, 0.3259], ["Si", 0.2474, 0.4941, 0.3275], ["Si", 0.4978, 0.25, 0.3266], ["Si", 0.7582, 0.0006, 0.3297], ["Si", 0.5015, 0.7531, 0.3262], ["Si", 0.748, 0.4934, 0.3255], ["Si", 0.125, 0.125, 0.2858], ["Si", 0.375, 0.375, 0.2858], ["Si", 0.125, 0.625, 0.2858], ["Si", 0.375, 0.875, 0.2858], ["Si", 0.625, 0.125, 0.2858], ["Si", 0.875, 0.375, 0.2858], ["Si", 0.625, 0.625, 0.2858], ["Si", 0.875, 0.875, 0.2858], ["Si", 0.0, 0.0, 0.245], ["Si", 0.25, 0.25, 0.245], ["Si", 0.0, 0.5, 0.245], ["Si", 0.25, 0.75, 0.245], ["Si", 0.5, 0.0, 0.245], ["Si", 0.75, 0.25, 0.245], ["Si", 0.5, 0.5, 0.245], ["Si", 0.75, 0.75, 0.245], ["Si", 0.125, 0.375, 0.2041], ["Si", 0.375, 0.125, 0.2041], ["Si", 0.125, 0.875, 0.2041], ["Si", 0.375, 0.625, 0.2041], ["Si", 0.625, 0.375, 0.2041], ["Si", 0.875, 0.125, 0.2041], ["Si", 0.625, 0.875, 0.2041], ["Si", 0.875, 0.625, 0.2041], ["Si", 0.0, 0.25, 0.1633], ["Si", 0.25, 0.0, 0.1633], ["Si", 0.0, 0.75, 0.1633], ["Si", 0.25, 0.5, 0.1633], ["Si", 0.5, 0.25, 0.1633], ["Si", 0.75, 0.0, 0.1633], ["Si", 0.5, 0.75, 0.1633], ["Si", 0.75, 0.5, 0.1633], ["Si", 0.125, 0.125, 0.1225], ["Si", 0.375, 0.375, 0.1225], ["Si", 0.125, 0.625, 0.1225], ["Si", 0.375, 0.875, 0.1225], ["Si", 0.625, 0.125, 0.1225], ["Si", 0.875, 0.375, 0.1225], ["Si", 0.625, 0.625, 0.1225], ["Si", 0.875, 0.875, 0.1225], ["Si", 0.0002, 0.0046, 0.0831], ["Si", 0.2484, 0.2463, 0.0815], ["Si", 0.0104, 0.4948, 0.0826], ["Si", 0.2571, 0.7432, 0.08], ["Si", 0.4992, 0.0, 0.0788], ["Si", 0.7463, 0.2494, 0.0823], ["Si", 0.4932, 0.5042, 0.0823], ["Si", 0.7518, 0.7506, 0.0835], ["Si", 0.1209, 0.361, 0.039], ["Si", 0.3655, 0.1254, 0.0379], ["Si", 0.1277, 0.8771, 0.0457], ["Si", 0.3824, 0.6183, 0.0338], ["Si", 0.6156, 0.3771, 0.044], ["Si", 0.8783, 0.1323, 0.0423], ["Si", 0.6324, 0.8705, 0.0398], ["Si", 0.8897, 0.6305, 0.0467], ["Si", 0.9582, 0.2792, 0.9955], ["Si", 0.2422, 0.986, 0.9993], ["Si", 0.9855, 0.7794, 0.0052], ["Si", 0.2501, 0.4736, 0.9971], ["Si", 0.4784, 0.2717, 0.0006], ["Si", 0.7817, 0.9845, 0.0035], ["Si", 0.5625, 0.7071, 0.9987], ["Si", 0.7646, 0.4974, 0.0135], ["O", 0.1502, 0.0311, 0.9656], ["O", 0.9979, 0.2243, 0.9536], ["O", 0.6276, 0.3915, 0.7069], ["O", 0.0698, 0.9224, 0.8799], ["O", 0.2887, 0.9763, 0.4941], ["O", 0.0462, 0.9226, 0.4611], ["O", 0.4312, 0.0828, 0.8543], ["Si", 0.0193, 0.8353, 0.5016], ["O", 0.744, 0.756, 0.8113], ["O", 0.3488, 0.3916, 0.6621], ["O", 0.3144, 0.4832, 0.905], ["Si", 0.6303, 0.3225, 0.8762], ["Si", 0.3755, 0.8731, 0.4738], ["O", 0.0132, 0.0969, 0.6998], ["O", 0.1556, 0.3562, 0.5857], ["O", 0.969, 0.4368, 0.5435], ["Si", 0.8681, 0.0875, 0.7059], ["O", 0.9341, 0.5092, 0.4458], ["O", 0.6868, 0.612, 0.9868], ["Si", 0.1023, 0.8466, 0.6543], ["O", 0.1307, 0.6215, 0.4175], ["Si", 0.6438, 0.6839, 0.7847], ["Si", 0.1142, 0.4586, 0.5508], ["O", 0.4836, 0.205, 0.6818], ["O", 0.9334, 0.1412, 0.8745], ["O", 0.8492, 0.0287, 0.5925], ["Si", 0.4443, 0.718, 0.7363], ["O", 0.5346, 0.2982, 0.5029], ["Si", 0.3939, 0.6158, 0.8165], ["Zr", 0.1943, 0.8157, 0.7467], ["O", 0.9628, 0.8768, 0.6425], ["O", 0.7993, 0.0384, 0.6664], ["O", 0.1018, 0.7736, 0.6973], ["O", 0.2835, 0.259, 0.4573], ["O", 0.361, 0.4735, 0.8173], ["O", 0.0029, 0.6939, 0.4889], ["Si", 0.4375, 0.4345, 0.9259], ["Zr", 0.7234, 0.5847, 0.9185], ["Si", 0.3455, 0.2375, 0.6663], ["Zr", 0.4287, 0.3135, 0.8042], ["Si", 0.3911, 0.817, 0.9423], ["O", 0.1279, 0.5965, 0.5682], ["O", 0.3548, 0.8067, 0.7134], ["O", 0.4298, 0.3273, 0.7462], ["O", 0.4607, 0.8001, 0.5046], ["Si", 0.456, 0.6964, 0.5399], ["O", 0.1885, 0.9931, 0.7407], ["Si", 0.4913, 0.97, 0.8783], ["Si", 0.8253, 0.4782, 0.5452], ["O", 0.7903, 0.15, 0.8084], ["Si", 0.2641, 0.6208, 0.8953], ["O", 0.7477, 0.3547, 0.5359], ["O", 0.8498, 0.3893, 0.9921], ["O", 0.8063, 0.728, 0.4473], ["O", 0.392, 0.3904, 0.5844], ["O", 0.7966, 0.9529, 0.8566], ["Si", 0.0958, 0.9182, 0.8313], ["Zr", 0.6761, 0.6604, 0.6158], ["Si", 0.8781, 0.0653, 0.8375], ["O", 0.5731, 0.7083, 0.5683], ["O", 0.3055, 0.6988, 0.9349], ["O", 0.141, 0.5128, 0.966], ["O", 0.5701, 0.0188, 0.916], ["O", 0.5645, 0.7797, 0.7572], ["O", 0.4654, 0.9457, 0.4437], ["Zr", 0.8718, 0.0623, 0.5365], ["O", 0.6093, 0.1814, 0.753], ["Si", 0.2831, 0.1068, 0.8464], ["O", 0.3458, 0.6849, 0.7752], ["O", 0.2316, 0.983, 0.8268], ["O", 0.1628, 0.7766, 0.6166], ["Zr", 0.2012, 0.1313, 0.4973], ["O", 0.7272, 0.7383, 0.8896], ["Si", 0.1845, 0.7336, 0.5709], ["O", 0.4322, 0.4605, 0.4407], ["O", 0.7513, 0.0586, 0.9622], ["Zr", 0.3875, 0.4074, 0.4956], ["Si", 0.8335, 0.9402, 0.6312], ["Si", 0.6792, 0.2704, 0.5021], ["O", 0.4907, 0.5911, 0.7162], ["O", 0.8941, 0.8928, 0.5188], ["O", 0.4932, 0.3265, 0.899], ["O", 0.697, 0.5776, 0.7553], ["O", 0.2399, 0.1877, 0.6954], ["O", 0.3011, 0.2117, 0.5407], ["Si", 0.7531, 0.1439, 0.7616], ["Zr", 0.0648, 0.0852, 0.9127], ["O", 0.1155, 0.6164, 0.8962], ["O", 0.7985, 0.5728, 0.5082], ["O", 0.2815, 0.2189, 0.8156], ["O", 0.4436, 0.5612, 0.5198], ["O", 0.3471, 0.8918, 0.9816], ["O", 0.543, 0.6275, 0.817], ["Si", 0.6475, 0.1266, 0.9359], ["O", 0.9885, 0.0052, 0.8114], ["O", 0.2049, 0.434, 0.5135], ["O", 0.3851, 0.8927, 0.9012], ["O", 0.325, 0.6757, 0.8552], ["O", 0.7858, 0.5432, 0.5865], ["O", 0.8039, 0.0113, 0.7438], ["O", 0.1371, 0.1135, 0.4295], ["O", 0.5713, 0.8808, 0.8504], ["O", 0.1222, 0.8277, 0.5374], ["O", 0.7207, 0.1317, 0.5134], ["Si", 0.7137, 0.8329, 0.8519], ["O", 0.8803, 0.8776, 0.9909], ["O", 0.5417, 0.5315, 0.9353], ["O", 0.3798, 0.3795, 0.9729], ["O", 0.7005, 0.216, 0.9019], ["O", 0.2897, 0.7775, 0.4486], ["O", 0.7005, 0.603, 0.674], ["O", 0.5285, 0.7698, 0.9555], ["O", 0.5939, 0.3013, 0.8306], ["Si", 0.0464, 0.6027, 0.9393], ["O", 0.1796, 0.9742, 0.6612], ["Si", 0.5442, 0.2759, 0.7206], ["Si", 0.4172, 0.4588, 0.626], ["Si", 0.2832, 0.2804, 0.5827], ["O", 0.7101, 0.4464, 0.8822], ["O", 0.6193, 0.1191, 0.4217], ["O", 0.1111, 0.8009, 0.8015], ["Si", 0.6344, 0.5412, 0.7114], ["O", 0.7389, 0.2958, 0.4569], ["O", 0.5614, 0.2032, 0.9675], ["O", 0.5022, 0.569, 0.6299], ["O", 0.8266, 0.2207, 0.726], ["O", 0.3304, 0.7264, 0.5648], ["O", 0.2157, 0.1445, 0.8878], ["O", 0.9042, 0.5657, 0.9345], ["O", 0.0359, 0.1303, 0.5198], ["Si", 0.157, 0.0639, 0.6995], ["O", 0.0514, 0.7295, 0.965], ["Si", 0.882, 0.6239, 0.4727], ["O", 0.6187, 0.6138, 0.4189], ["O", 0.3138, 0.1933, 0.6207], ["O", 0.7369, 0.8304, 0.6249]]}, "structure_after_r2scan": {"lattice_angstrom": [[10.88, 0.0, 0.0], [0.0, 10.88, 0.0], [0.0, 0.0, 33.31]], "sites_fractional": [["Si", 0.0386, 0.0022, 0.4155], ["Si", 0.2346, 0.2285, 0.41], ["Si", 0.0167, 0.5314, 0.4041], ["Si", 0.2341, 0.7272, 0.4049], ["Si", 0.5221, 0.0178, 0.4039], ["Si", 0.7177, 0.2319, 0.4121], ["Si", 0.5115, 0.5186, 0.4031], ["Si", 0.7268, 0.7126, 0.4037], ["Si", 0.1229, 0.372, 0.371], ["Si", 0.3748, 0.1263, 0.3671], ["Si", 0.1287, 0.8745, 0.3671], ["Si", 0.3754, 0.627, 0.3638], ["Si", 0.6245, 0.3713, 0.3673], ["Si", 0.8786, 0.1198, 0.3775], ["Si", 0.6312, 0.8728, 0.3673], ["Si", 0.874, 0.6234, 0.3615], ["Si", 0.9967, 0.2454, 0.3301], ["Si", 0.2511, 0.0004, 0.3262], ["Si", 0.0004, 0.7547, 0.3252], ["Si", 0.2474, 0.4957, 0.3269], ["Si", 0.4986, 0.2511, 0.326], ["Si", 0.7578, 0.0019, 0.3289], ["Si", 0.5018, 0.7539, 0.3256], ["Si", 0.7477, 0.4938, 0.3249], ["Si", 0.125, 0.125, 0.2858], ["Si", 0.375, 0.375, 0.2858], ["Si", 0.125, 0.625, 0.2858], ["Si", 0.375, 0.875, 0.2858], ["Si", 0.625, 0.125, 0.2858], ["Si", 0.875, 0.375, 0.2858], ["Si", 0.625, 0.625, 0.2858], ["Si", 0.875, 0.875, 0.2858], ["Si", 0.0, 0.0, 0.245], ["Si", 0.25, 0.25, 0.245], ["Si", 0.0, 0.5, 0.245], ["Si", 0.25, 0.75, 0.245], ["Si", 0.5, 0.0, 0.245], ["Si", 0.75, 0.25, 0.245], ["Si", 0.5, 0.5, 0.245], ["Si", 0.75, 0.75, 0.245], ["Si", 0.125, 0.375, 0.2041], ["Si", 0.375, 0.125, 0.2041], ["Si", 0.125, 0.875, 0.2041], ["Si", 0.375, 0.625, 0.2041], ["Si", 0.625, 0.375, 0.2041], ["Si", 0.875, 0.125, 0.2041], ["Si", 0.625, 0.875, 0.2041], ["Si", 0.875, 0.625, 0.2041], ["Si", 0.0, 0.25, 0.1633], ["Si", 0.25, 0.0, 0.1633], ["Si", 0.0, 0.75, 0.1633], ["Si", 0.25, 0.5, 0.1633], ["Si", 0.5, 0.25, 0.1633], ["Si", 0.75, 0.0, 0.1633], ["Si", 0.5, 0.75, 0.1633], ["Si", 0.75, 0.5, 0.1633], ["Si", 0.125, 0.125, 0.1225], ["Si", 0.375, 0.375, 0.1225], ["Si", 0.125, 0.625, 0.1225], ["Si", 0.375, 0.875, 0.1225], ["Si", 0.625, 0.125, 0.1225], ["Si", 0.875, 0.375, 0.1225], ["Si", 0.625, 0.625, 0.1225], ["Si", 0.875, 0.875, 0.1225], ["Si", 0.999, 0.0057, 0.0829], ["Si", 0.2464, 0.248, 0.0814], ["Si", 0.0082, 0.4977, 0.0823], ["Si", 0.255, 0.7457, 0.0796], ["Si", 0.4977, 0.0012, 0.0786], ["Si", 0.7449, 0.2504, 0.0821], ["Si", 0.4923, 0.5036, 0.0818], ["Si", 0.7506, 0.7525, 0.0831], ["Si", 0.117, 0.3624, 0.039], ["Si", 0.3622, 0.1269, 0.0373], ["Si", 0.1248, 0.8791, 0.0444], ["Si", 0.3801, 0.62, 0.0335], ["Si", 0.614, 0.3768, 0.0429], ["Si", 0.8762, 0.1333, 0.0419], ["Si", 0.6307, 0.8727, 0.0389], ["Si", 0.8878, 0.6331, 0.0456], ["Si", 0.9563, 0.2803, 0.9953], ["Si", 0.2399, 0.9884, 0.9979], ["Si", 0.9812, 0.7832, 0.0038], ["Si", 0.245, 0.4774, 0.9975], ["Si", 0.4744, 0.2727, 0.9995], ["Si", 0.7792, 0.9877, 0.0026], ["Si", 0.5594, 0.7083, 0.9981], ["Si", 0.7631, 0.4981, 0.0128], ["O", 0.1546, 0.0305, 0.9618], ["O", 0.9969, 0.226, 0.9532], ["O", 0.6171, 0.4028, 0.7017], ["O", 0.0643, 0.9291, 0.8775], ["O", 0.2845, 0.9824, 0.4919], ["O", 0.0413, 0.9289, 0.4592], ["O", 0.4261, 0.0815, 0.854], ["Si", 0.0152, 0.8433, 0.5], ["O", 0.7357, 0.7519, 0.8107], ["O", 0.3395, 0.4018, 0.6595], ["O", 0.31, 0.4878, 0.9042], ["Si", 0.6236, 0.3293, 0.8754], ["Si", 0.3717, 0.8789, 0.4719], ["O", 0.9989, 0.1009, 0.7007], ["O", 0.1509, 0.3644, 0.5834], ["O", 0.966, 0.4483, 0.5411], ["Si", 0.8531, 0.0961, 0.705], ["O", 0.9319, 0.5154, 0.4446], ["O", 0.6833, 0.6133, 0.9862], ["Si", 0.0939, 0.8577, 0.6526], ["O", 0.1289, 0.6252, 0.4159], ["Si", 0.6338, 0.6843, 0.7839], ["Si", 0.111, 0.4679, 0.5488], ["O", 0.4688, 0.215, 0.6818], ["O", 0.9233, 0.143, 0.8741], ["O", 0.8512, 0.0406, 0.5914], ["Si", 0.4361, 0.7271, 0.7356], ["O", 0.532, 0.3067, 0.5013], ["Si", 0.3814, 0.6185, 0.8152], ["Zr", 0.1862, 0.8256, 0.7453], ["O", 0.9523, 0.8825, 0.642], ["O", 0.7888, 0.048, 0.6647], ["O", 0.0977, 0.7839, 0.6951], ["O", 0.2811, 0.2646, 0.4555], ["O", 0.343, 0.4774, 0.8161], ["O", 0.9997, 0.7018, 0.4874], ["Si", 0.4318, 0.4376, 0.9255], ["Zr", 0.7183, 0.5895, 0.9184], ["Si", 0.3324, 0.2483, 0.6649], ["Zr", 0.425, 0.3238, 0.8022], ["Si", 0.3881, 0.8182, 0.9426], ["O", 0.1268, 0.6053, 0.5667], ["O", 0.3485, 0.8193, 0.7132], ["O", 0.4225, 0.352, 0.7443], ["O", 0.4567, 0.8066, 0.5028], ["Si", 0.4507, 0.7044, 0.5384], ["O", 0.1824, 0.0031, 0.7383], ["Si", 0.4878, 0.9695, 0.8779], ["Si", 0.822, 0.4876, 0.5433], ["O", 0.7834, 0.1592, 0.8071], ["Si", 0.2584, 0.6249, 0.895], ["O", 0.746, 0.363, 0.534], ["O", 0.8474, 0.3899, 0.9907], ["O", 0.8051, 0.7343, 0.445], ["O", 0.388, 0.3959, 0.5824], ["O", 0.7884, 0.9555, 0.8517], ["Si", 0.0888, 0.9259, 0.8291], ["Zr", 0.6722, 0.6707, 0.6135], ["Si", 0.8707, 0.0714, 0.8358], ["O", 0.5697, 0.716, 0.566], ["O", 0.3005, 0.7022, 0.9344], ["O", 0.1373, 0.5151, 0.9655], ["O", 0.5767, 0.0171, 0.9132], ["O", 0.5563, 0.7847, 0.7576], ["O", 0.4625, 0.9495, 0.4418], ["Zr", 0.8684, 0.0711, 0.535], ["O", 0.5973, 0.2004, 0.7526], ["Si", 0.2807, 0.1086, 0.8435], ["O", 0.337, 0.689, 0.7737], ["O", 0.2271, 0.9851, 0.8237], ["O", 0.1554, 0.7904, 0.6144], ["Zr", 0.198, 0.1377, 0.4954], ["O", 0.7252, 0.7436, 0.889], ["Si", 0.1806, 0.7436, 0.5693], ["O", 0.4291, 0.467, 0.4394], ["O", 0.7471, 0.067, 0.9622], ["Zr", 0.3839, 0.4146, 0.4942], ["Si", 0.8267, 0.9508, 0.6295], ["Si", 0.6766, 0.2779, 0.5007], ["O", 0.483, 0.6052, 0.7125], ["O", 0.8901, 0.9013, 0.5173], ["O", 0.4855, 0.3319, 0.8971], ["O", 0.6863, 0.5817, 0.7529], ["O", 0.2224, 0.2017, 0.6928], ["O", 0.2969, 0.2187, 0.5388], ["Si", 0.74, 0.1562, 0.7609], ["Zr", 0.0607, 0.091, 0.911], ["O", 0.11, 0.6191, 0.8957], ["O", 0.794, 0.5815, 0.5063], ["O", 0.2868, 0.2157, 0.8106], ["O", 0.437, 0.5688, 0.5188], ["O", 0.3466, 0.8923, 0.9822], ["O", 0.5313, 0.6238, 0.8146], ["Si", 0.643, 0.1297, 0.9346], ["O", 0.9837, 0.0168, 0.8094], ["O", 0.2007, 0.4416, 0.5114], ["O", 0.3819, 0.8971, 0.9022], ["O", 0.3179, 0.6808, 0.8544], ["O", 0.7829, 0.5533, 0.5847], ["O", 0.783, 0.0222, 0.7422], ["O", 0.1354, 0.1184, 0.4275], ["O", 0.5633, 0.8777, 0.8492], ["O", 0.1188, 0.8364, 0.5356], ["O", 0.716, 0.1386, 0.5121], ["Si", 0.7072, 0.8336, 0.8505], ["O", 0.878, 0.8824, 0.9884], ["O", 0.5373, 0.5332, 0.9349], ["O", 0.3756, 0.3807, 0.9721], ["O", 0.6931, 0.2221, 0.9009], ["O", 0.2869, 0.782, 0.4469], ["O", 0.6958, 0.6158, 0.6719], ["O", 0.5262, 0.7696, 0.9543], ["O", 0.5886, 0.3098, 0.8294], ["Si", 0.0413, 0.6044, 0.9388], ["O", 0.1656, 0.9886, 0.6588], ["Si", 0.5327, 0.2921, 0.7188], ["Si", 0.4124, 0.466, 0.6237], ["Si", 0.2778, 0.2874, 0.5808], ["O", 0.7036, 0.4536, 0.8811], ["O", 0.6173, 0.1222, 0.4204], ["O", 0.0989, 0.8084, 0.7992], ["Si", 0.6256, 0.5523, 0.7083], ["O", 0.7366, 0.3004, 0.4553], ["O", 0.5487, 0.2026, 0.9645], ["O", 0.5002, 0.5739, 0.6268], ["O", 0.8142, 0.2304, 0.7248], ["O", 0.3267, 0.7374, 0.5637], ["O", 0.2059, 0.1526, 0.8828], ["O", 0.8991, 0.5669, 0.934], ["O", 0.0314, 0.1379, 0.5171], ["Si", 0.1439, 0.0748, 0.6981], ["O", 0.0465, 0.733, 0.9634], ["Si", 0.8796, 0.6311, 0.471], ["O", 0.6177, 0.6171, 0.4172], ["O", 0.3059, 0.2012, 0.6192], ["O", 0.7285, 0.8439, 0.6211]]}, "definitions": "The barrier for holes is the channel's valence edge less the insulator's, and that for electrons is the insulator's conduction edge less the channel's. By our own rule, the glass's valence edge passes over one filled level for every 20 anions, which in oxides usually puts it 0.2 to 0.7 eV under the highest, and with nitrogen can put it further. Its conduction edge passes over up to as many empty levels that are spread over fewer than ten atoms.", "run_times": ["r²SCAN and HSE06 on the channel's crystal in our DFT code (8 atoms): 26 s on 16 vCPUs (Intel Xeon).", "melt, quench and vibrations of the glass with PET-MAD, 6 runs (105 atoms): 2,096 to 2,919 s each on 4 vCPUs (AMD EPYC).", "r²SCAN relaxation of the glass in our DFT code, 6 runs (105 atoms): 147 to 298 s each on 16 vCPUs (AMD EPYC, Intel Xeon).", "levels of the glass in our DFT code, once with HSE06 and twice with dielectric-dependent PBE0, 6 runs (105 atoms): 172 to 448 s each on 16 vCPUs (AMD EPYC, Intel Xeon).", "melt and quench of the insulator on the channel with PET-MAD, 10 runs (224 atoms): 577 to 1,143 s each on 16 vCPUs (AMD EPYC, Intel Xeon).", "r²SCAN relaxation of the stack in our DFT code, 10 runs (224 atoms): 92 to 252 s each on 16 vCPUs (AMD EPYC, Intel Xeon)."]}